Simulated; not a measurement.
{"formula": "TaNiRuZn", "space_group": "I-4m2", "property": "plasma frequency and Fermi velocity", "method": {"name": "r²SCAN", "program": "The DFT code and BoltzTraP2 26.3.1", "known_error": "In our tests on 28 metals, its plasma frequencies missed the measured ones by 13% in the median and were mostly too high, most of all in the magnets Fe and FeSn, at 1.7 and 2.6 times the measured."}, "notes": ["BoltzTraP2 interpolated the bands from 330 irreducible k-points. The sums over the Fermi surface are at 300 K, without spin–orbit coupling. The plasma frequency is Drude's, unscreened. All electrons are taken to have one mean free path λ, which isn't calculated. Correlations that make electrons heavier are left out."], "caution": "Some of these results are doubtful; see the notes after them.", "values": {"plasma_frequency_eV": 4.55, "rms_fermi_velocity_1e5_m_per_s": 5.87, "resistivity_times_mean_free_path_1e-16_ohm_m2": 14.2, "lowest_plasma_frequency_eV": 1.95, "highest_plasma_frequency_eV": 7.39, "resistivity_times_mean_free_path_along_best_axis_1e-16_ohm_m2": 5.48, "resistivity_times_mean_free_path_along_worst_axis_1e-16_ohm_m2": 68.0}, "structure": {"cell": {"a": 4.021, "c": 6.802}, "sites": [["Ta", "2a", 0, 0, 0], ["Ni", "2c", 0, 0.5, 0.25], ["Ru", "2d", 0, 0.5, 0.75], ["Zn", "2b", 0, 0, 0.5]], "relaxed_in": "r²SCAN", "starting_structure": "a calculated one from the Alexandria database"}, "ground_state": {"method": "r²SCAN", "program": "dft", "energy_above_hull_meV_per_atom": 56, "magnetic_order": "none"}, "notes_on_the_results": {"notes": ["The plasma frequency is 1.95 eV in the ab plane and 7.39 along c, with a root mean square of 4.55. On their own k-mesh, these sums have 0.32 states per eV and atom at the Fermi level.", "The resistivity times λ is 68.0 × 10⁻¹⁶ Ω m² in the ab plane and 5.48 along c, with a harmonic mean of 14.2.", "Its free electrons move almost only along one direction. Such a metal often opens a gap by a Peierls distortion, which needs a larger cell or less symmetry than the relaxation allows."]}, "run_times": {"this_property": ["r²SCAN single point with band energies, 3 runs (4 atoms, 800 k-points): from 20 s (bands at 163 k-points) to 29 s (bands at 320 k-points) on 4 vCPUs (Intel Xeon), summing to 76 s.", "BoltzTraP2, band interpolation and Boltzmann transport, 2 runs (4 atoms, 4 bands): 7 s (163 irreducible k-points) and 7 s (330 irreducible k-points) on 4 vCPUs (AMD EPYC).", "Together these used 6.0 vCPU-minutes."]}}